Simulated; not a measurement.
{"formula": "LaPd2Zn2", "space_group": "I4/mmm", "property": "plasma frequency and Fermi velocity", "method": {"name": "r²SCAN", "program": "The DFT code and BoltzTraP2 26.3.1", "known_error": "In our tests on 28 metals, its plasma frequencies missed the measured ones by 13% in the median and were mostly too high, most of all in the magnets Fe and FeSn, at 1.7 and 2.6 times the measured."}, "notes": ["BoltzTraP2 interpolated the bands from 525 irreducible k-points. The sums over the Fermi surface are at 300 K, without spin–orbit coupling. The plasma frequency is Drude's, unscreened. All electrons are taken to have one mean free path λ, which isn't calculated. Correlations that make electrons heavier are left out."], "structure": {"cell": {"a": 4.132, "c": 11.391}, "sites": [["La", "2a", 0, 0, 0], ["Pd", "4e", 0, 0, 0.3819], ["Zn", "4d", 0, 0.5, 0.25]], "relaxed_in": "r²SCAN", "starting_structure": "a calculated one from the Open Quantum Materials Database"}, "values": {"plasma_frequency_eV": 5.36, "rms_fermi_velocity_1e5_m_per_s": 6.91, "resistivity_times_mean_free_path_1e-16_ohm_m2": 12.3, "lowest_plasma_frequency_eV": 4.49, "highest_plasma_frequency_eV": 5.75, "resistivity_times_mean_free_path_along_best_axis_1e-16_ohm_m2": 10.7, "resistivity_times_mean_free_path_along_worst_axis_1e-16_ohm_m2": 17.6}, "ground_state": {"method": "r²SCAN", "program": "dft", "energy_above_hull_meV_per_atom": 33, "magnetic_order": "none"}, "notes_on_the_results": {"notes": ["The plasma frequency is 5.75 eV in the ab plane and 4.49 along c, with a root mean square of 5.36. On their own k-mesh, these sums have 0.45 states per eV and atom at the Fermi level.", "The resistivity times λ is 10.7 × 10⁻¹⁶ Ω m² in the ab plane and 17.6 along c, with a harmonic mean of 12.3."]}, "run_times": {"this_property": ["r²SCAN single point with band energies, 4 runs (5 atoms, 512 k-points): from 13 s (bands at 87 k-points) to 22 s (bands at 320 k-points) on 4 vCPUs (AMD EPYC), summing to 71 s.", "r²SCAN single point with band energies (5 atoms, 512 k-points, bands at 525 k-points): 9 s on 16 vCPUs (AMD EPYC).", "BoltzTraP2, band interpolation and Boltzmann transport, 3 runs (5 atoms, 5 bands): from 11 s (187 irreducible k-points) to 17 s (525 irreducible k-points) on 4 vCPUs (AMD EPYC), summing to 45 s.", "Together these used 10 vCPU-minutes."]}}